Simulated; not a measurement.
{"material": "amorphous Hf₈₀Al₁₅Zr₅ oxynitride with 27% N", "family": "amorphous high-κ oxides", "design": {"base": "Hf", "second": "Zr", "second_percent": 5, "third": "Al", "third_percent": 15, "fourth": null, "fourth_percent": 0, "nitrogen": 27}, "nominal_atomic_percent": {"Al": 5.56, "Hf": 29.67, "N": 16.99, "O": 45.92, "Zr": 1.85}, "method": "One cell of this glass, which learned potentials quenched from the melt and DFT then relaxed. One cell's values scatter about the glass's. Springs kept the hot anions from pairing. So fast a quench leaves more disorder than a real glass has, and the composition may really crystallise or unmix. VASP then calculated the cells in r²SCAN+rVV10 at one k-point, without spin. A cell counts as relaxed if no force is over 0.15 eV/Å. A learned potential proposes how the ions follow a strain or a field, and directions in which it slides are pinned. That can leave one cell's modulus a fifth too high. The moduli are Voigt's averages, an upper bound. Neighbours are counted within 1.32 times the cation's usual distance to its three nearest anions, and their means are over the cations. The mean bond length averages each kind of bond's median. The formation energy is from the elements' crystals and molecules, whose runs had their own cutoff and k-meshes, with no correction. The electrons' responses are plain r²SCAN's. The spectrum is of independent electrons on a finer mesh, with the empty bands raised by HSE06's shift. Tauc's line is fitted where α is 30,000 to 200,000 per cm, and no gap is given where it ends well below the cells' lowest transitions. The index is at 633 nm, from ε∞ in a finite field, with that spectrum's dispersion.", "check_against_measurements": {"summary": "Against measurements on dense films and bulk glasses of oxides and oxynitrides, this method's mean error, and its root-mean-square error in a change, were: density 1% low and 5% (45 cases); Young's modulus 18% low and 21% (29 cases); index 1% high and 3% (34 cases); dielectric constant κ 3% low and 37% (76 cases); Tauc gap 13% low and 23% (31 cases, and 1 with no value). Over amorphous materials of all sorts, they were 1% high and 2% for 50 bond lengths, and 1% high and 13% for 53 coordination numbers. No formation energy or thermal conductivity was compared.", "properties": {"density": {"bar": "met", "least_change_taken_as_resolved": "12%"}, "Young's modulus": {"bar": "missed, with an error in a change of 21% (23% among films), against a bar of 11% and 64% for predicting no change", "least_change_taken_as_resolved": "26%"}, "refractive index": {"bar": "missed, with an error in a change of 4.1% among films, against a bar of 3.5% and 19% for predicting no change", "least_change_taken_as_resolved": "7%"}, "dielectric constant κ": {"bar": "missed, with an error in a change of 37% (45% among films), against a bar of 15% and 90% for predicting no change", "least_change_taken_as_resolved": "57%"}, "Tauc gap": {"bar": "missed, with an error in a change of 23%, against a bar of 9% and 39% for predicting no change", "least_change_taken_as_resolved": "26%"}, "mean bond length": {"bar": "missed, with an error in a change of 2.7% among films, against a bar of 2% and 22% for predicting no change", "least_change_taken_as_resolved": "4%"}, "mean coordination number": {"bar": "missed, with an error in a change of 13% (15% among films), against a bar of 10% and 69% for predicting no change", "least_change_taken_as_resolved": "17%"}}}, "atoms_in_the_cell": {"Al": 6, "Hf": 31, "N": 18, "O": 48, "Zr": 2}, "density_g_per_cm3": 8.522, "youngs_modulus_gpa": 138.629, "mean_coordination": 5.667, "mean_bond_length_angstrom": 2.074, "formation_energy_ev_per_atom": -3.055, "bulk_modulus_gpa": 143.476, "shear_modulus_gpa": 51.767, "failures": [], "structure_from_the_learned_potential": {"cubic_cell_side_angstrom": 11.027, "positions_angstrom": {"Al": [[10.984, 2.553, 6.981], [10.873, 5.553, 7.008], [3.776, 9.05, 6.179], [9.219, 2.744, 9.874], [5.72, 5.002, 9.266], [6.295, 5.891, 2.646]], "Hf": [[2.618, 9.909, 3.205], [0.657, 10.155, 7.899], [0.7, 9.871, 0.244], [8.51, 6.603, 8.405], [0.729, 7.063, 2.147], [3.469, 7.629, 0.267], [1.669, 4.097, 1.214], [8.072, 3.65, 7.081], [1.321, 2.158, 9.62], [6.741, 3.403, 0.924], [2.684, 1.005, 6.596], [7.271, 3.299, 4.0], [2.2, 6.333, 4.855], [6.503, 7.537, 0.135], [9.41, 0.5, 5.031], [1.093, 1.762, 3.587], [1.097, 6.12, 9.897], [9.562, 1.844, 1.426], [6.377, 1.164, 6.116], [8.874, 9.149, 2.051], [10.551, 8.368, 4.927], [4.512, 10.103, 8.737], [6.042, 0.77, 2.644], [7.291, 9.1, 7.01], [8.377, 6.241, 4.742], [2.96, 4.314, 7.268], [3.327, 1.141, 0.862], [8.495, 10.448, 9.982], [3.988, 3.297, 3.966], [8.888, 5.638, 1.223], [6.131, 1.645, 9.404]], "N": [[9.68, 2.98, 8.148], [5.518, 1.878, 4.305], [2.655, 9.883, 7.392], [3.621, 4.886, 5.313], [7.921, 1.409, 10.352], [7.62, 10.637, 5.765], [7.642, 2.022, 2.354], [6.516, 2.437, 7.66], [8.241, 2.257, 5.44], [2.761, 2.658, 2.501], [8.767, 3.735, 0.396], [10.025, 7.037, 3.448], [8.091, 4.965, 3.074], [0.89, 1.099, 7.788], [2.374, 6.0, 0.581], [4.999, 7.493, 1.754], [6.322, 6.946, 4.303], [9.158, 5.411, 6.472]], "O": [[1.558, 0.22, 1.994], [4.815, 4.983, 7.76], [7.418, 4.932, 8.695], [6.671, 5.459, 0.916], [8.788, 8.04, 5.797], [5.685, 3.507, 10.207], [10.978, 1.865, 5.383], [10.543, 6.367, 8.584], [1.608, 8.29, 10.127], [10.547, 10.062, 9.578], [1.654, 5.467, 3.129], [6.731, 4.638, 5.539], [2.563, 2.468, 5.231], [10.881, 5.726, 0.889], [8.319, 6.737, 10.467], [1.92, 0.31, 10.469], [5.148, 6.448, 10.085], [3.625, 7.349, 5.86], [8.465, 8.742, 8.58], [7.66, 7.481, 1.971], [9.65, 10.76, 0.888], [10.166, 1.101, 3.216], [0.867, 4.112, 10.163], [4.577, 0.54, 6.932], [6.857, 7.02, 7.198], [5.506, 4.254, 2.856], [0.646, 6.811, 6.02], [0.149, 3.029, 2.072], [4.213, 9.446, 4.477], [4.777, 8.885, 10.257], [0.869, 4.12, 6.797], [2.143, 8.714, 1.526], [2.722, 2.801, 10.972], [7.538, 9.353, 0.243], [4.238, 10.674, 2.166], [6.619, 10.609, 8.671], [7.048, 10.037, 2.826], [2.935, 2.537, 8.092], [5.25, 8.99, 7.126], [1.577, 8.197, 3.961], [10.615, 1.823, 10.608], [2.266, 5.788, 8.38], [4.405, 0.677, 9.947], [9.697, 9.803, 3.773], [1.952, 0.082, 4.639], [10.546, 8.411, 1.116], [10.617, 10.082, 6.242], [5.282, 1.823, 1.128]], "Zr": [[5.373, 6.109, 6.075], [5.699, 8.58, 3.29]]}}, "structure_relaxed_by_dft": {"cubic_cell_side_angstrom": 11.036, "positions_angstrom": {"Al": [[0.044, 2.488, 6.979], [10.904, 5.458, 6.961], [3.962, 9.321, 6.119], [9.139, 2.702, 9.826], [6.014, 4.88, 9.047], [6.385, 5.877, 2.728]], "Hf": [[2.562, 10.077, 3.274], [0.774, 10.112, 8.079], [0.443, 10.074, 0.317], [8.435, 6.548, 8.769], [0.548, 7.243, 2.196], [3.196, 7.891, 0.374], [1.604, 4.277, 1.322], [8.167, 3.507, 6.991], [1.24, 2.245, 9.663], [6.605, 3.463, 0.894], [2.805, 0.994, 6.793], [7.262, 3.29, 3.985], [2.226, 6.488, 4.866], [6.436, 7.526, 0.181], [9.473, 0.486, 5.09], [0.954, 1.862, 3.468], [1.173, 6.187, 9.743], [9.442, 1.869, 1.409], [6.414, 1.048, 6.029], [8.83, 9.063, 2.179], [10.585, 8.419, 4.988], [4.598, 9.829, 8.714], [5.965, 0.787, 2.563], [7.418, 8.943, 7.006], [8.256, 6.167, 4.983], [3.065, 4.207, 7.262], [3.336, 0.947, 0.604], [8.401, 10.399, 10.01], [4.038, 3.439, 4.107], [8.938, 5.544, 1.285], [6.052, 1.586, 9.389]], "N": [[9.725, 2.766, 8.113], [5.539, 1.855, 4.235], [2.757, 9.84, 7.515], [3.632, 5.095, 5.354], [7.857, 1.372, 10.295], [7.753, 10.565, 5.898], [7.51, 2.083, 2.247], [6.455, 2.296, 7.604], [8.201, 2.133, 5.361], [2.533, 3.066, 2.886], [8.667, 3.737, 0.348], [9.902, 7.281, 3.346], [8.085, 5.021, 3.134], [0.97, 1.065, 7.815], [2.439, 6.095, 0.396], [4.833, 7.633, 1.666], [6.144, 6.917, 4.333], [9.361, 5.025, 6.168]], "O": [[1.487, 0.373, 1.998], [4.874, 4.998, 7.753], [7.728, 4.625, 8.688], [6.578, 5.523, 0.943], [8.864, 7.988, 5.835], [5.682, 3.524, 10.107], [0.029, 1.892, 5.351], [10.461, 6.231, 8.54], [1.458, 8.404, 10.036], [10.417, 10.177, 9.595], [1.709, 5.775, 3.055], [6.739, 4.6, 5.552], [3.212, 2.634, 5.791], [10.938, 5.689, 1.055], [8.52, 6.783, 10.757], [1.825, 0.237, 10.373], [6.298, 6.553, 9.489], [3.575, 7.622, 5.755], [8.44, 8.643, 8.684], [7.44, 7.534, 2.13], [9.552, 10.79, 0.964], [10.012, 1.201, 3.228], [0.905, 4.2, 10.14], [4.664, 0.064, 6.658], [7.172, 6.78, 7.006], [5.526, 4.249, 2.84], [0.584, 6.769, 5.965], [0.041, 3.086, 1.996], [4.253, 9.605, 4.363], [4.686, 8.488, 10.136], [0.963, 4.032, 6.926], [1.893, 8.914, 1.569], [2.5, 2.683, 0.225], [7.472, 9.298, 0.297], [4.126, 10.714, 2.041], [6.583, 10.481, 8.714], [7.017, 10.108, 2.866], [3.039, 2.483, 8.356], [5.365, 8.627, 7.073], [1.495, 8.397, 4.008], [10.559, 1.837, 10.645], [2.288, 5.859, 8.209], [4.372, 0.414, 9.898], [9.713, 9.87, 3.838], [2.117, 0.379, 4.672], [10.416, 8.47, 1.008], [10.77, 10.008, 6.357], [5.188, 1.822, 0.962]], "Zr": [[5.262, 6.371, 6.163], [5.674, 8.561, 3.219]]}}, "run_times": ["melt and quench on the learned potential PET-MAD-S 1.6 (with VASP's single points, to correct its pressure), 6 runs (97 to 105 atoms): 4,575 to 6,241 s each on 4 vCPUs (AMD EPYC, Intel Xeon).", "r²SCAN+rVV10 relaxation in VASP, 6 runs (97 to 105 atoms): 394 to 1,379 s each on 16 vCPUs (AMD EPYC).", "r²SCAN response to a field in VASP, 4 runs (100 to 105 atoms): 947 to 1,639 s each on 16 vCPUs (AMD EPYC, Intel Xeon).", "r²SCAN+rVV10 force constants in VASP, 4 runs (100 to 105 atoms): 571 to 1,027 s each on 16 vCPUs (AMD EPYC, Intel Xeon).", "r²SCAN+rVV10 elastic constants in VASP, 6 runs (97 to 105 atoms): 842 to 1,601 s each on 16 vCPUs (AMD EPYC, Intel Xeon).", "HSE06 levels in VASP, 4 runs (100 to 105 atoms): 171 to 291 s each on 16 vCPUs (AMD EPYC, Intel Xeon).", "r²SCAN optical spectrum in VASP, 4 runs (100 to 105 atoms): 540 to 901 s each on 16 vCPUs (AMD EPYC)."]}